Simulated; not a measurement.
{"formula": "ZrTaPd4", "space_group": "Cmmm", "property": "plasma frequency and Fermi velocity", "method": {"name": "r²SCAN", "program": "The DFT code and BoltzTraP2 26.3.1", "known_error": "In our tests on 28 metals, its plasma frequencies missed the measured ones by 13% in the median and were mostly too high, most of all in the magnets Fe and FeSn, at 1.7 and 2.6 times the measured."}, "notes": ["BoltzTraP2 interpolated the bands from 872 irreducible k-points. The sums over the Fermi surface are at 300 K, without spin–orbit coupling. The plasma frequency is Drude's, unscreened. All electrons are taken to have one mean free path λ, which isn't calculated. Correlations that make electrons heavier are left out."], "values": {"plasma_frequency_eV": 4.25, "rms_fermi_velocity_1e5_m_per_s": 5.98, "resistivity_times_mean_free_path_1e-16_ohm_m2": 17.1, "lowest_plasma_frequency_eV": 3.81, "highest_plasma_frequency_eV": 4.54, "resistivity_times_mean_free_path_along_best_axis_1e-16_ohm_m2": 15.3, "resistivity_times_mean_free_path_along_worst_axis_1e-16_ohm_m2": 21.0}, "structure": {"cell": {"a": 4.806, "b": 8.547, "c": 4.8}, "sites": [["Zr", "2a", 0, 0, 0], ["Ta", "2c", 0.5, 0, 0.5], ["Pd", "4i", 0, 0.3399, 0], ["Pd", "4j", 0, 0.1644, 0.5]], "relaxed_in": "r²SCAN", "starting_structure": "a calculated one from the Alexandria database"}, "ground_state": {"method": "r²SCAN", "program": "dft", "energy_above_hull_meV_per_atom": 63, "magnetic_order": "none"}, "notes_on_the_results": {"notes": ["The plasma frequency is 4.54 eV along a, 4.37 along c and 3.81 along b, with a root mean square of 4.25. On their own k-mesh, these sums have 0.32 states per eV and atom at the Fermi level.", "The resistivity times λ is 15.3 × 10⁻¹⁶ Ω m² along a, 16.1 along c and 21.0 along b, with a harmonic mean of 17.1.", "The remaining notes are on the crystal's structure and ground state.", "The crystal's relaxation began in space group C2/m with 6 atoms in the primitive cell, and ended within 0.03 Å of the higher symmetry of space group Cmmm."]}, "run_times": {"this_property": ["r²SCAN single point with band energies, 3 runs (6 atoms, 448 k-points): from 24 s (bands at 137 k-points) to 33 s (bands at 320 k-points) on 4 vCPUs (AMD EPYC), summing to 87 s.", "r²SCAN single point with band energies, 2 runs (6 atoms, 448 k-points): 9 s (bands at 323 k-points) and 10 s (bands at 872 k-points) on 16 vCPUs (AMD EPYC).", "BoltzTraP2, band interpolation and Boltzmann transport, 3 runs (6 atoms, 4 bands): from 5 s (872 irreducible k-points) to 8 s (137 irreducible k-points) on 4 vCPUs (AMD EPYC), summing to 20 s.", "Together these used 12 vCPU-minutes."]}}